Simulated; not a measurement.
{"formula": "ScRh6Sb4", "space_group": "P-6m2", "property": "plasma frequency and Fermi velocity", "method": {"name": "r²SCAN", "program": "The DFT code and BoltzTraP2 26.3.1", "known_error": "In our tests on 28 metals, its plasma frequencies missed the measured ones by 13% in the median and were mostly too high, most of all in the magnets Fe and FeSn, at 1.7 and 2.6 times the measured."}, "notes": ["BoltzTraP2 interpolated the bands from 10800 irreducible k-points. The sums over the Fermi surface are at 300 K, without spin–orbit coupling. The plasma frequency is Drude's, unscreened. All electrons are taken to have one mean free path λ, which isn't calculated. Correlations that make electrons heavier are left out."], "values": {"plasma_frequency_eV": 2.33, "rms_fermi_velocity_1e5_m_per_s": 2.59, "resistivity_times_mean_free_path_1e-16_ohm_m2": 26.4, "lowest_plasma_frequency_eV": 2.19, "highest_plasma_frequency_eV": 2.57, "resistivity_times_mean_free_path_along_best_axis_1e-16_ohm_m2": 23.0, "resistivity_times_mean_free_path_along_worst_axis_1e-16_ohm_m2": 28.5}, "structure": {"cell": {"a": 7.616, "c": 3.889}, "sites": [["Sc", "1a", 0, 0, 0], ["Rh", "3j", 0.5343, 0.4657, 0], ["Rh", "3k", 0.1959, 0.8041, 0.5], ["Sb", "1c", "1/3", "2/3", 0], ["Sb", "3k", 0.812, 0.188, 0.5]], "relaxed_in": "r²SCAN", "starting_structure": "a calculated one from the Alexandria database"}, "ground_state": {"method": "r²SCAN", "program": "dft", "energy_above_hull_meV_per_atom": 86, "magnetic_order": "none"}, "notes_on_the_results": {"notes": ["The plasma frequency is 2.19 eV in the ab plane and 2.57 along c, with a root mean square of 2.33. On their own k-mesh, these sums have 0.55 states per eV and atom at the Fermi level.", "The resistivity times λ is 28.5 × 10⁻¹⁶ Ω m² in the ab plane and 23.0 along c, with a harmonic mean of 26.4."]}, "run_times": {"this_property": ["r²SCAN single point with band energies (11 atoms, 250 k-points, bands at 49 k-points): 38 s on 4 vCPUs (Intel Xeon).", "r²SCAN single point with band energies, 24 runs (11 atoms, 250 k-points): from 7 s (bands at 108 k-points) to 1.8 min (bands at 1,200 k-points) on 16 vCPUs, summing to 20 min.", "BoltzTraP2, band interpolation and Boltzmann transport, 5 runs (11 atoms, 5 bands): from 3 s (49 irreducible k-points) to 25 s (1,464 irreducible k-points) on 4 vCPUs (AMD EPYC), summing to 39 s.", "BoltzTraP2, band interpolation and Boltzmann transport, 2 runs (11 atoms, 5 bands): 84 s (3,876 irreducible k-points) and 13 min (10,800 irreducible k-points) on 32 vCPUs.", "Together these used 13 vCPU-hours."]}}